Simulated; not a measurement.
{"formula": "K3GaO3", "space_group": "C2/m", "property": "shifts of the vibrations at Γ with pressure", "method": {"name": "harmonic modes at Γ, from force constants by perturbation theory in r²SCAN, in cells with 2% less and more volume, with the shape and atoms relaxed", "program": "The DFT code, with our own scripts for the modes and their slopes", "known_error": "In our tests on 14 insulators without moments, half of 62 measured slopes, all under 10 cm⁻¹ per GPa, were met within 0.4, and nine in ten within 1.1."}, "notes": ["A Grüneisen parameter is −d ln ν/d ln V, and a slope is that times the frequency over the bulk modulus, both at zero pressure and 0 K.", "In our tests, two codes' Grüneisen parameters differed by up to 0.15 for lines above 170 cm⁻¹, and mostly by up to 0.4 for those from 90 to 150, and none under 90 was compared. For a line near 90 cm⁻¹ that pressure softens fast, they were −5.9 and −4.4.", "Polar modes are taken at their transverse frequencies.", "The cell's angles change too, so the axes' changes needn't add up to the volume's.", "The remaining notes are on the crystal's structure and ground state.", "The gap in r²SCAN is typically 20 to 30% too narrow, by our tests."], "caution": "Some of these results are doubtful; see the notes after them.", "structure": {"cell": {"a": 7.108, "b": 11.042, "c": 6.453, "beta": 101.98}, "sites": [["K", "4g", 0, 0.1918, 0], ["K", "4h", 0, 0.2593, 0.5], ["K", "4i", 0.3735, 0, 0.1481], ["Ga", "4i", 0.1706, 0, 0.6471], ["O", "4i", 0.0978, 0, 0.3427], ["O", "8j", 0.2074, 0.3632, 0.2342]], "relaxed_in": "r²SCAN", "starting_structure": "a calculated one from the Materials Project"}, "values": {"highest_mode_slope_cm-1_per_GPa": 8.8, "highest_mode_gruneisen_parameter": 0.58, "least_gruneisen_parameter_of_modes_from_50_cm-1": 0.3, "modes": [{"frequency_cm-1": 65, "symmetry": "Bg", "allowed_in": "Raman", "gruneisen_parameter": 0.6, "slope_cm-1_per_GPa": 0.9, "kinetic_energy_and_motion": "K 94%"}, {"frequency_cm-1": 81, "symmetry": "Bg", "allowed_in": "Raman", "gruneisen_parameter": 1.9, "slope_cm-1_per_GPa": 3.7, "kinetic_energy_and_motion": "K 51%, O 47%"}, {"frequency_cm-1": 86, "symmetry": "Bu", "allowed_in": "infrared", "gruneisen_parameter": 3.4, "slope_cm-1_per_GPa": 6.9, "kinetic_energy_and_motion": "K 97%"}, {"frequency_cm-1": 97, "symmetry": "Bg", "allowed_in": "Raman", "gruneisen_parameter": 2.7, "slope_cm-1_per_GPa": 6.2, "kinetic_energy_and_motion": "K 80%, O 16%"}, {"frequency_cm-1": 98, "symmetry": "Au", "allowed_in": "infrared", "gruneisen_parameter": 2.1, "slope_cm-1_per_GPa": 4.8, "kinetic_energy_and_motion": "K 56%, O 24%, Ga 20%"}, {"frequency_cm-1": 102, "symmetry": "Ag", "allowed_in": "Raman", "gruneisen_parameter": 0.9, "slope_cm-1_per_GPa": 2.2, "kinetic_energy_and_motion": "Ga 50%, O 25%, K 25%; turns Ga₂O₆ groups"}, {"frequency_cm-1": 106, "symmetry": "Bu", "allowed_in": "infrared", "gruneisen_parameter": 2.7, "slope_cm-1_per_GPa": 6.8, "kinetic_energy_and_motion": "K 89%"}, {"frequency_cm-1": 115, "symmetry": "Ag", "allowed_in": "Raman", "gruneisen_parameter": 2.0, "slope_cm-1_per_GPa": 5.5, "kinetic_energy_and_motion": "K 97%"}, {"frequency_cm-1": 122, "symmetry": "Au", "allowed_in": "infrared", "gruneisen_parameter": 1.6, "slope_cm-1_per_GPa": 4.7, "kinetic_energy_and_motion": "K 81%, O 19%"}, {"frequency_cm-1": 124, "symmetry": "Bg", "allowed_in": "Raman", "gruneisen_parameter": 2.1, "slope_cm-1_per_GPa": 6.2, "kinetic_energy_and_motion": "K 54%, O 31%"}, {"frequency_cm-1": 126, "symmetry": "Bu", "allowed_in": "infrared", "gruneisen_parameter": 2.1, "slope_cm-1_per_GPa": 6.3, "kinetic_energy_and_motion": "K 74%, Ga 19%"}, {"frequency_cm-1": 130, "symmetry": "Ag", "allowed_in": "Raman", "gruneisen_parameter": 2.5, "slope_cm-1_per_GPa": 7.7, "kinetic_energy_and_motion": "K 97%"}, {"frequency_cm-1": 143, "symmetry": "Bg", "allowed_in": "Raman", "gruneisen_parameter": 0.3, "slope_cm-1_per_GPa": 1.0, "kinetic_energy_and_motion": "K 61%, Ga 23%, O 15%"}, {"frequency_cm-1": 152, "symmetry": "Bu", "allowed_in": "infrared", "gruneisen_parameter": 1.6, "slope_cm-1_per_GPa": 5.5, "kinetic_energy_and_motion": "K 67%, Ga 22%"}, {"frequency_cm-1": 153, "symmetry": "Au", "allowed_in": "infrared", "gruneisen_parameter": 2.1, "slope_cm-1_per_GPa": 7.5, "kinetic_energy_and_motion": "K 84%, O 15%"}, {"frequency_cm-1": 166, "symmetry": "Ag", "allowed_in": "Raman", "gruneisen_parameter": 2.0, "slope_cm-1_per_GPa": 8.0, "kinetic_energy_and_motion": "K 75%"}, {"frequency_cm-1": 174, "symmetry": "Bg", "allowed_in": "Raman", "gruneisen_parameter": 1.71, "slope_cm-1_per_GPa": 7.0, "kinetic_energy_and_motion": "K 88%"}, {"frequency_cm-1": 179, "symmetry": "Bu", "allowed_in": "infrared", "gruneisen_parameter": 1.42, "slope_cm-1_per_GPa": 6.0, "kinetic_energy_and_motion": "K 93%"}, {"frequency_cm-1": 187, "symmetry": "Bg", "allowed_in": "Raman", "gruneisen_parameter": 1.99, "slope_cm-1_per_GPa": 8.7, "kinetic_energy_and_motion": "K 66%, O 29%"}, {"frequency_cm-1": 195, "symmetry": "Bu", "allowed_in": "infrared", "gruneisen_parameter": 1.63, "slope_cm-1_per_GPa": 7.4, "kinetic_energy_and_motion": "K 73%, Ga 17%"}, {"frequency_cm-1": 212, "symmetry": "Au", "allowed_in": "infrared", "gruneisen_parameter": 1.6, "slope_cm-1_per_GPa": 8.0, "kinetic_energy_and_motion": "O 76%, K 21%; bends Ga₂O₆ groups"}, {"frequency_cm-1": 215, "symmetry": "Au", "allowed_in": "infrared", "gruneisen_parameter": 1.0, "slope_cm-1_per_GPa": 5.1, "kinetic_energy_and_motion": "O 92%; bends Ga₂O₆ groups"}, {"frequency_cm-1": 219, "symmetry": "Ag", "allowed_in": "Raman", "gruneisen_parameter": 0.87, "slope_cm-1_per_GPa": 4.5, "kinetic_energy_and_motion": "K 72%, Ga 19%"}, {"frequency_cm-1": 236, "symmetry": "Bg", "allowed_in": "Raman", "gruneisen_parameter": 0.84, "slope_cm-1_per_GPa": 4.7, "kinetic_energy_and_motion": "O 99%; bends Ga₂O₆ groups"}, {"frequency_cm-1": 247, "symmetry": "Bg", "allowed_in": "Raman", "gruneisen_parameter": 0.65, "slope_cm-1_per_GPa": 3.8, "kinetic_energy_and_motion": "O 70%, Ga 25%; bends Ga₂O₆ groups"}, {"frequency_cm-1": 255, "symmetry": "Ag", "allowed_in": "Raman", "gruneisen_parameter": 1.1, "slope_cm-1_per_GPa": 6.6, "kinetic_energy_and_motion": "O 50%, Ga 27%, K 24%; bends Ga₂O₆ groups"}, {"frequency_cm-1": 268, "symmetry": "Ag", "allowed_in": "Raman", "gruneisen_parameter": 0.68, "slope_cm-1_per_GPa": 4.3, "kinetic_energy_and_motion": "O 49%, Ga 44%; bends Ga₂O₆ groups"}, {"frequency_cm-1": 273, "symmetry": "Bu", "allowed_in": "infrared", "gruneisen_parameter": 0.82, "slope_cm-1_per_GPa": 5.3, "kinetic_energy_and_motion": "O 80%, Ga 17%; bends Ga₂O₆ groups"}, {"frequency_cm-1": 286, "symmetry": "Bu", "allowed_in": "infrared", "gruneisen_parameter": 0.56, "slope_cm-1_per_GPa": 3.7, "kinetic_energy_and_motion": "O 86%; bends Ga₂O₆ groups"}, {"frequency_cm-1": 329, "symmetry": "Au", "allowed_in": "infrared", "gruneisen_parameter": 0.32, "slope_cm-1_per_GPa": 2.4, "kinetic_energy_and_motion": "O 71%, Ga 26%; bends Ga₂O₆ groups"}, {"frequency_cm-1": 350, "symmetry": "Ag", "allowed_in": "Raman", "gruneisen_parameter": 0.41, "slope_cm-1_per_GPa": 3.4, "kinetic_energy_and_motion": "O 69%, Ga 28%; bends Ga₂O₆ groups"}, {"frequency_cm-1": 448, "symmetry": "Ag", "allowed_in": "Raman", "gruneisen_parameter": 0.64, "slope_cm-1_per_GPa": 6.7, "kinetic_energy_and_motion": "O 96%; stretches Ga–O antisymmetrically"}, {"frequency_cm-1": 484, "symmetry": "Bu", "allowed_in": "infrared", "gruneisen_parameter": 0.63, "slope_cm-1_per_GPa": 7.1, "kinetic_energy_and_motion": "O 78%, Ga 21%; stretches Ga–O"}, {"frequency_cm-1": 509, "symmetry": "Bu", "allowed_in": "infrared", "gruneisen_parameter": 0.52, "slope_cm-1_per_GPa": 6.2, "kinetic_energy_and_motion": "O 81%, Ga 19%; stretches Ga–O"}, {"frequency_cm-1": 586, "symmetry": "Ag", "allowed_in": "Raman", "gruneisen_parameter": 0.51, "slope_cm-1_per_GPa": 6.9, "kinetic_energy_and_motion": "O 93%; stretches Ga–O symmetrically"}, {"frequency_cm-1": 603, "symmetry": "Bg", "allowed_in": "Raman", "gruneisen_parameter": 0.71, "slope_cm-1_per_GPa": 10.0, "kinetic_energy_and_motion": "O 80%, Ga 20%; stretches Ga–O antisymmetrically"}, {"frequency_cm-1": 610, "symmetry": "Au", "allowed_in": "infrared", "gruneisen_parameter": 0.71, "slope_cm-1_per_GPa": 10.1, "kinetic_energy_and_motion": "O 81%, Ga 19%; stretches Ga–O antisymmetrically"}, {"frequency_cm-1": 625, "symmetry": "Bu", "allowed_in": "infrared", "gruneisen_parameter": 0.61, "slope_cm-1_per_GPa": 9.0, "kinetic_energy_and_motion": "O 97%; stretches Ga–O symmetrically"}, {"frequency_cm-1": 649, "symmetry": "Ag", "allowed_in": "Raman", "gruneisen_parameter": 0.58, "slope_cm-1_per_GPa": 8.8, "kinetic_energy_and_motion": "O 93%; stretches Ga–O symmetrically"}], "bulk_modulus_GPa": 43, "percent_change_of_axes_for_1_percent_of_volume": {"a": 0.15, "b": 0.46, "c": 0.39}}, "ground_state": {"method": "r²SCAN", "program": "dft", "energy_above_hull_meV_per_atom": 0, "magnetic_order": "none"}, "notes_on_the_results": {"notes": ["In its harmonic spectrum, by frozen waves, a mode at Γ or on the zone's boundary is too soft, beside the calculation's noise, to be sure of its frequency or that it's real."]}, "run_times": {"this_property": ["r²SCAN relaxation in a fixed cell, 9 runs (14 atoms, 160 k-points): from 9 s (2 steps) to 22 s (5 steps) on 16 vCPUs (AMD EPYC), summing to 2.2 min.", "r²SCAN DFPT Γ-point phonons with their ground state, 3 runs (14 atoms, 36 k-points): 11 to 47 s each on 16 vCPUs, summing to 87 s.", "Together these used 58 vCPU-minutes."]}}